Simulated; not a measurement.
{"material": "Ga0.75Sc0.25N with In on 8.33% of the cation sites, stress-free", "series": ["Wurtzites with 4 In on cation sites, in a cell of 48 formula units, stress-free: the host changes", "Ga0.75Sc0.25N with 4 X on cation sites, in a cell of 48 formula units, stress-free: the element X changes", "Ga0.75Sc0.25N with n In on cation sites, in a cell of 48 formula units, stress-free: the number n changes"], "method": "Plane-wave PAW DFT in our DFT code, with static nuclei, in a neutral periodic cell of 48 formula units, Ga32Sc12In4N48. Structures were searched with the learned potential PET-MAD, which also proposed the steps, and relaxed on r²SCAN+rVV10's forces at the k-point (¼, ¼, ¼). Values in r²SCAN, PBEsol and LDA are each relaxed again in that functional, on its own lattice, and HSE06's are single points on the r²SCAN+rVV10 structures. Energies, gaps and charges are taken on four k-points that include Γ, after a search for lower electronic states, which also tries spin in the main method, and in the others if the gap is narrow. A gap is between the last filled and the first empty level there, a defect's included. The smooth cutoff is centred at 570 eV, or 510 eV in HSE06. The cell's size and c/a are free, and it keeps its hexagonal or cubic shape. The cations are in one fixed quasi-random arrangement. Coordinations are Hoppe's effective ones, with their weighted bond lengths. The layered structure is the wurtzite's own cell, relaxed with each column's mean buckling held at zero, so it needn't be a minimum. Rock salt and zinc blende have a quasi-random arrangement of their own. Two cells' levels are lined up by the mean electrostatic potential at their N atoms. There is no vibrational, surface or interface energy.", "known_errors": ["The checks against measurements give mean differences, for r²SCAN+rVV10 unless another method is named. Our marks were set beforehand. A value's is in brackets, and changes between compositions or stresses have to be within 50% of their size, with 80% going the right way.", "The lattice constant a, against AlScN and GaScN films: 0.8% off on 13 values (mark 1%); the changes are 31% off; 9 of 9 go the right way. This met our marks.", "The ratio c/a, against AlScN, AlBN, GaScN and ZnMgO films: 0.9% off on 20 values (mark 1.5%); the changes are 33% off; 12 of 12 go the right way. This met our marks.", "The HSE06 gap, against AlScN, AlBN, AlYN and ZnMgO films: 12% off on 13 values (mark 10%); the changes are 39% off; 7 of 8 go the right way. This missed our marks.", "The dopant's share past which rock salt is lower than wurtzite, against where it first appears in films: 33% off on 4 values (mark 25%). This missed our marks. It's 49% against 35 to 40% in AlScN, 37% against 58% in ZnMgO, and 19% against 30% in AlCrN.", "Other dopants weren't checked, nor the effects of vacancies or strain.", "VASP's r²SCAN+rVV10 differs by 1% on 7 energies (of 339 meV per formula unit on average).", "In undoped crystals, on 33 energies (of 350 meV per formula unit on average), the differences from the RPA are 3% for r²SCAN+rVV10, 5% for r²SCAN, 9% for PBEsol, 6% for LDA and 4% for HSE06.", "A doped cell's stress-free phases are searched twice, the second time harder. So a lower form may remain.", "Another quasi-random arrangement of the dopants changed 36 energies between phases by 5% on average, and 27 meV per formula unit at most."], "energy_over_the_wurtzite_phase_meV_per_formula_unit": {"layered hexagonal (held flat)": {"r²SCAN+rVV10": 259.5, "r²SCAN": 270.0, "PBEsol": 241.8, "LDA": 245.7, "HSE06": 269.4, "methods_agree_on_the_sign": "yes"}, "rock salt": {"r²SCAN+rVV10": 452.1, "r²SCAN": 509.0, "PBEsol": 432.9, "LDA": 429.7, "HSE06": 521.9, "methods_agree_on_the_sign": "yes"}, "zinc blende": {"r²SCAN+rVV10": 53.2, "r²SCAN": 52.9, "PBEsol": 47.4, "LDA": 47.8, "HSE06": 57.6, "methods_agree_on_the_sign": "yes"}}, "lowest_of_these": {"r²SCAN+rVV10": "wurtzite", "r²SCAN": "wurtzite", "PBEsol": "wurtzite", "LDA": "wurtzite", "HSE06": "wurtzite"}, "changes": {"from": "GaN with Sc on 25% of the cation sites, stress-free", "the layered hexagonal (held flat) phase's energy over the wurtzite phase's, in meV per formula unit": {"r²SCAN+rVV10": -8.7, "r²SCAN": -8.8, "PBEsol": -6.5, "LDA": -6.4, "HSE06": -6.7, "methods_agree_on_the_sign": "yes"}, "the rock salt phase's energy over the wurtzite phase's, in meV per formula unit": {"r²SCAN+rVV10": -20.3, "r²SCAN": -19.8, "PBEsol": -13.9, "LDA": -13.9, "HSE06": -14.9, "methods_agree_on_the_sign": "yes"}, "the zinc blende phase's energy over the wurtzite phase's, in meV per formula unit": {"r²SCAN+rVV10": 1.3, "r²SCAN": 1.3, "PBEsol": 0.6, "LDA": 0.7, "HSE06": 1.0, "methods_agree_on_the_sign": "too close to tell"}, "the wurtzite phase's gap, in eV": {"r²SCAN+rVV10": -0.3, "r²SCAN": -0.3, "PBEsol": -0.27, "LDA": -0.29, "HSE06": -0.33, "methods_agree_on_the_sign": "yes"}, "the wurtzite phase's last filled and first empty levels, in eV": {"HSE06": [0.05, -0.27]}}, "phases": {"wurtzite": {"search": "PET-MAD relaxed 51 starts, of which 51 kept this phase, and r²SCAN+rVV10 refined 2.", "r²SCAN+rVV10": {"a_A": 3.295, "c_A": 5.239, "c_over_a": 1.59, "mean_u": 0.3835, "least_and_most_buckling_of_a_column_A": [0.48, 0.69], "volume_per_cation_site_A3": 24.63, "by_element": {"Ga": {"coordination": 4.0, "bond_A": 1.959, "bader_charge_e": 1.65}, "In": {"coordination": 4.0, "bond_A": 2.127, "bader_charge_e": 1.55}, "Sc": {"coordination": 4.0, "bond_A": 2.08, "bader_charge_e": 1.9}, "N": {"coordination": 3.9, "bond_A": 1.992, "bader_charge_e": -1.7}}}, "r²SCAN": {"a_A": 3.302, "c_A": 5.253}, "PBEsol": {"a_A": 3.296, "c_A": 5.243}, "LDA": {"a_A": 3.266, "c_A": 5.195}, "gap_eV": {"r²SCAN+rVV10": 2.53, "r²SCAN": 2.53, "PBEsol": 2.11, "LDA": 2.3, "HSE06": 3.33}}, "layered hexagonal (held flat)": {"r²SCAN+rVV10": {"a_A": 3.448, "c_A": 4.605, "c_over_a": 1.336, "mean_u": 0.5, "least_and_most_buckling_of_a_column_A": [0.0, 0.0], "volume_per_cation_site_A3": 23.71, "by_element": {"Ga": {"coordination": 3.9, "bond_A": 1.987, "bader_charge_e": 1.68}, "In": {"coordination": 4.6, "bond_A": 2.166, "bader_charge_e": 1.62}, "Sc": {"coordination": 4.6, "bond_A": 2.124, "bader_charge_e": 1.9}, "N": {"coordination": 4.0, "bond_A": 2.031, "bader_charge_e": -1.73}}}, "r²SCAN": {"a_A": 3.451, "c_A": 4.633}, "PBEsol": {"a_A": 3.451, "c_A": 4.605}, "LDA": {"a_A": 3.421, "c_A": 4.557}, "gap_eV": {"r²SCAN+rVV10": 1.85, "r²SCAN": 1.83, "PBEsol": 1.42, "LDA": 1.63, "HSE06": 2.61}, "last_filled_and_first_empty_levels'_shifts_from_the_wurtzite_phase_eV": {"HSE06": [0.72, 0.0]}}, "rock salt": {"search": "PET-MAD relaxed 51 starts, of which 51 kept this phase, and r²SCAN+rVV10 refined 2.", "r²SCAN+rVV10": {"a_A": 4.329, "volume_per_cation_site_A3": 20.29, "by_element": {"Ga": {"coordination": 5.9, "bond_A": 2.134, "bader_charge_e": 1.71}, "Sc": {"coordination": 5.9, "bond_A": 2.202, "bader_charge_e": 1.93}, "In": {"coordination": 5.9, "bond_A": 2.235, "bader_charge_e": 1.69}, "N": {"coordination": 5.9, "bond_A": 2.156, "bader_charge_e": -1.76}}}, "r²SCAN": {"a_A": 4.339}, "PBEsol": {"a_A": 4.332}, "LDA": {"a_A": 4.293}, "gap_eV": {"r²SCAN+rVV10": 1.75, "r²SCAN": 1.73, "PBEsol": 1.23, "LDA": 1.29, "HSE06": 2.48}, "last_filled_and_first_empty_levels'_shifts_from_the_wurtzite_phase_eV": {"HSE06": [0.55, -0.3]}}, "zinc blende": {"search": "PET-MAD relaxed 51 starts, of which 51 kept this phase, and r²SCAN+rVV10 refined 2.", "r²SCAN+rVV10": {"a_A": 4.623, "volume_per_cation_site_A3": 24.7, "by_element": {"Ga": {"coordination": 4.0, "bond_A": 1.962, "bader_charge_e": 1.63}, "Sc": {"coordination": 4.0, "bond_A": 2.072, "bader_charge_e": 1.88}, "In": {"coordination": 4.0, "bond_A": 2.13, "bader_charge_e": 1.52}, "N": {"coordination": 3.9, "bond_A": 1.994, "bader_charge_e": -1.68}}}, "r²SCAN": {"a_A": 4.633}, "PBEsol": {"a_A": 4.625}, "LDA": {"a_A": 4.583}, "gap_eV": {"r²SCAN+rVV10": 2.5, "r²SCAN": 2.5, "PBEsol": 2.08, "LDA": 2.27, "HSE06": 3.3}, "last_filled_and_first_empty_levels'_shifts_from_the_wurtzite_phase_eV": {"HSE06": [-0.15, -0.18]}}}, "r²SCAN+rVV10_structure_of_the_wurtzite_phase": {"cell_A": [[9.885, 0.0, 0.0], [0.0, 11.414, 0.0], [0.0, 0.0, 10.478]], "fractional_positions": {"Ga": "0.0004 0.0022 0.9996; 0.1632 0.2485 0.0054; 0.9995 0.1621 0.2511; 0.1642 0.4088 0.2513; 0.9949 0.9994 0.5007; 0.1571 0.2489 0.4983; 0.9966 0.1603 0.7510; 0.0015 0.4965 0.0046; 0.1605 0.9211 0.2546; 0.9967 0.4998 0.5014; 0.1607 0.7533 0.5085; 0.9926 0.6694 0.7495; 0.1616 0.9194 0.7474; 0.3327 0.1717 0.2592; 0.5017 0.4099 0.2594; 0.5074 0.2476 0.5014; 0.3320 0.4978 0.0122; 0.4997 0.7541 0.9973; 0.5057 0.9216 0.2539; 0.5071 0.7535 0.5026; 0.5017 0.9165 0.7466; 0.8378 0.2427 0.0036; 0.6670 0.1624 0.2553; 0.6721 0.9981 0.5025; 0.8340 0.2448 0.5004; 0.6721 0.1607 0.7481; 0.8352 0.7543 0.9960; 0.8341 0.9226 0.2513; 0.6719 0.5031 0.5028; 0.8338 0.7526 0.5049; 0.6717 0.6771 0.7483; 0.8378 0.9171 0.7487", "In": "0.1666 0.4148 0.7535; 0.0011 0.6711 0.2512; 0.8348 0.4126 0.7490; 0.6656 0.5047 0.9986", "Sc": "0.1595 0.7507 0.9874; 0.3279 0.0001 0.0080; 0.4998 0.2507 0.0012; 0.3329 0.9965 0.4842; 0.3306 0.1606 0.7412; 0.5025 0.4166 0.7407; 0.3338 0.6745 0.2441; 0.3311 0.4998 0.4836; 0.3378 0.6699 0.7444; 0.6715 0.9967 0.9943; 0.8331 0.4093 0.2509; 0.6664 0.6738 0.2497", "N": "0.9999 0.0016 0.1885; 0.1647 0.2448 0.1936; 0.9970 0.1622 0.4376; 0.1514 0.4106 0.4380; 0.9983 0.9996 0.6873; 0.1526 0.2405 0.6830; 0.0012 0.1661 0.9400; 0.1676 0.4156 0.9575; 0.0077 0.4935 0.1891; 0.1699 0.7665 0.1829; 0.9983 0.6667 0.4541; 0.1505 0.9123 0.4404; 0.0008 0.5123 0.6848; 0.1558 0.7549 0.6983; 0.9853 0.6563 0.9378; 0.1582 0.9241 0.9333; 0.3328 0.0042 0.2147; 0.5013 0.2467 0.2023; 0.3321 0.1788 0.4474; 0.5136 0.4119 0.4473; 0.3324 0.9867 0.6849; 0.5113 0.2406 0.6881; 0.3243 0.1696 0.9414; 0.4859 0.4196 0.9390; 0.3336 0.4899 0.2051; 0.5009 0.7648 0.1833; 0.3326 0.6819 0.4471; 0.5156 0.9134 0.4394; 0.3360 0.5025 0.6778; 0.5120 0.7568 0.6875; 0.3396 0.6606 0.9493; 0.4953 0.9138 0.9334; 0.6674 0.0022 0.1944; 0.8329 0.2354 0.1904; 0.6694 0.1625 0.4424; 0.8331 0.4135 0.4519; 0.6699 0.9969 0.6922; 0.8347 0.2350 0.6856; 0.6759 0.1696 0.9346; 0.8445 0.4065 0.9545; 0.6577 0.4980 0.2026; 0.8313 0.7649 0.1813; 0.6705 0.6679 0.4478; 0.8338 0.9160 0.4399; 0.6671 0.5162 0.6898; 0.8349 0.7557 0.6906; 0.6675 0.6829 0.9363; 0.8469 0.9144 0.9343"}}, "run_times": ["one phase's search with PET-MAD, and its r²SCAN+rVV10 relaxations in our DFT code, 6 runs (96 atoms): 72 to 181 s each on 8 vCPUs (AMD EPYC).", "one route's r²SCAN+rVV10 relaxations and elastic bands in our DFT code, with starts and steps from PET-MAD (96 atoms): 428 s on 8 vCPUs (AMD EPYC).", "r²SCAN+rVV10 single points in our DFT code, with a search for lower electronic states and Bader charges (96 atoms): 1,513 s on 8 vCPUs (Intel Xeon).", "the phases, bands and saddle relaxed again in r²SCAN, in our DFT code, with steps from PET-MAD (96 atoms): 570 s on 8 vCPUs (AMD EPYC).", "r²SCAN single points in our DFT code, with a search for lower electronic states (96 atoms): 539 s on 8 vCPUs (Intel Xeon).", "the phases, bands and saddle relaxed again in PBEsol, in our DFT code, with steps from PET-MAD (96 atoms): 450 s on 8 vCPUs (Intel Xeon).", "PBEsol single points in our DFT code, with a search for lower electronic states (96 atoms): 160 s on 8 vCPUs (Intel Xeon).", "the phases, bands and saddle relaxed again in LDA, in our DFT code, with steps from PET-MAD (96 atoms): 307 s on 8 vCPUs (AMD EPYC).", "LDA single points in our DFT code, with a search for lower electronic states (96 atoms): 72 s on 8 vCPUs (AMD EPYC).", "HSE06 single points in our DFT code, with a search for lower electronic states (96 atoms): 2,184 s on 16 vCPUs (Intel Xeon 6975P-C)."]}